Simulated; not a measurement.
{"formula": "LaAgZn2Al", "space_group": "Imm2", "property": "plasma frequency and Fermi velocity", "method": {"name": "r²SCAN", "program": "The DFT code and BoltzTraP2 26.3.1", "known_error": "In our tests on 28 metals, its plasma frequencies missed the measured ones by 13% in the median and were mostly too high, most of all in the magnets Fe and FeSn, at 1.7 and 2.6 times the measured."}, "notes": ["BoltzTraP2 interpolated the bands from 787 irreducible k-points. The sums over the Fermi surface are at 300 K, without spin–orbit coupling. The plasma frequency is Drude's, unscreened. All electrons are taken to have one mean free path λ, which isn't calculated. Correlations that make electrons heavier are left out."], "structure": {"cell": {"a": 4.481, "b": 4.478, "c": 10.228}, "sites": [["La", "2a", 0, 0, 0], ["Ag", "2b", 0, 0.5, 0.2471], ["Zn", "2a", 0, 0, 0.3784], ["Zn", "2b", 0, 0.5, 0.7504], ["Al", "2a", 0, 0, 0.6209]], "relaxed_in": "r²SCAN", "starting_structure": "a calculated one from the Alexandria database"}, "values": {"plasma_frequency_eV": 4.97, "rms_fermi_velocity_1e5_m_per_s": 5.93, "resistivity_times_mean_free_path_1e-16_ohm_m2": 12.8, "lowest_plasma_frequency_eV": 4.76, "highest_plasma_frequency_eV": 5.26, "resistivity_times_mean_free_path_along_best_axis_1e-16_ohm_m2": 12.2, "resistivity_times_mean_free_path_along_worst_axis_1e-16_ohm_m2": 13.3}, "ground_state": {"method": "r²SCAN", "program": "dft", "energy_above_hull_meV_per_atom": 49, "magnetic_order": "none"}, "notes_on_the_results": {"notes": ["The plasma frequency is 5.26 eV along c, 4.87 along a and 4.76 along b, with a root mean square of 4.97. On their own k-mesh, these sums have 0.55 states per eV and atom at the Fermi level.", "The resistivity times λ is 12.2 × 10⁻¹⁶ Ω m² along c, 13.0 along a and 13.3 along b, with a harmonic mean of 12.8."]}, "run_times": {"this_property": ["r²SCAN single point with band energies, 4 runs (5 atoms, 432 k-points): from 17 s (bands at 152 k-points) to 28 s (bands at 320 k-points) on 4 vCPUs (AMD EPYC), summing to 96 s.", "r²SCAN single point with band energies (5 atoms, 432 k-points, bands at 787 k-points): 20 s on 16 vCPUs (Intel Xeon).", "BoltzTraP2, band interpolation and Boltzmann transport, 3 runs (5 atoms, 4 bands): from 10 s (152 irreducible k-points) to 10 s (787 irreducible k-points) on 4 vCPUs (AMD EPYC), summing to 30 s.", "Together these used 14 vCPU-minutes."]}}